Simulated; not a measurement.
{"formula": "Na2SiH6", "space_group": "Fm-3m", "property": "electric field gradients and quadrupole couplings", "method": {"name": "r²SCAN", "program": "dft", "known_error": "In our tests on 74 crystals, 83 quadrupole couplings of various elements lay typically 10% from the measured ones, and within 25% four times in five, though small ones can be far off."}, "notes": ["The gradients are for atoms at rest. Vzz is the tensor's principal value of largest size. A coupling is the size of eQVzz/h, for the isotope's tabulated quadrupole moment Q (Stone, IAEA, INDC(NDS)-0833, 2021).", "Our tests had no ²H.", "The remaining notes are on the crystal's structure and ground state.", "The gap in r²SCAN is typically 20 to 30% too narrow, by our tests."], "structure": {"cell": {"a": 7.059}, "sites": [["Na", "8c", 0.25, 0.25, 0.25], ["Si", "4a", 0, 0, 0], ["H", "24e", 0.2266, 0, 0]], "relaxed_in": "r²SCAN", "starting_structure": "a calculated one, made by putting other elements into a structure from the Materials Project or the Crystallography Open Database and relaxing it with the learned potential PET-OMat"}, "values": {"sites": {"Na": {"Vzz_1e21_V_per_m2": 0.0}, "Si": {"Vzz_1e21_V_per_m2": 0.0}, "H": {"Vzz_1e21_V_per_m2": 0.77, "asymmetry": 0.0, "Vzz_axis": "along ⟨100⟩ (towards a neighbouring Si)", "isotope": "2H", "quadrupole_coupling_size_MHz": 0.054, "highest_NQR_line_MHz": 0.04}}}, "ground_state": {"method": "r²SCAN", "program": "dft", "energy_above_hull_meV_per_atom": 0, "magnetic_order": "none"}, "notes_on_the_results": {"notes": ["Among the atoms of H, Vzz lies along 3 different directions."]}, "run_times": {"this_property": ["r²SCAN single point with electric field gradients (9 atoms, 432 k-points): 3 s on 4 vCPUs (Intel Xeon)."]}}